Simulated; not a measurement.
{"formula": "C7H3NO4Pb", "space_group": "P2_1/c", "property": "effective masses", "method": {"name": "r²SCAN+rVV10 without spin–orbit coupling or phonons, as the bare bands' conductivity masses, averaged over each edge's carriers at 300 K", "program": "The DFT code and BoltzTraP2 26.3.1"}, "notes": ["The layers lie in the bc plane.", "A carrier's mass is the harmonic mean over directions.", "The distance to the next band is the least at one k-point, among the states within 0.1 eV of the edge.", "A density-of-states mass gives the effective density of states at 300 K, and can lie under the conductivity mass where a band isn't parabolic.", "Spin–orbit coupling on its heavy atoms can change the masses markedly.", "Coordinates of k are in the reciprocal axes of the conventional cell.", "The remaining notes are on the crystal's structure and ground state.", "The gap in r²SCAN+rVV10 is typically 20 to 30% too narrow, by our tests."], "caution": "Some of these results are doubtful; see the notes after them.", "values": {"electron_mass_mₑ": 7.5, "electron_masses_by_direction_mₑ": {"along b": 4.5, "at 25° from [101]": 8.7, "at 13° from [10−1]": 16}, "electron_mass_within_layers_mₑ": 6.8, "electron_density_of_states_mass_mₑ": 5.5, "effective_density_of_conduction_states_at_300_K_per_cm3": 3.2e+20, "conduction_bottom_at": "Γ", "distance_to_the_next_conduction_band_eV": 0.0, "hole_mass_mₑ": 4.5, "hole_masses_by_direction_mₑ": {"along c": 2.5, "along b": 4.6, "along a": 18}, "hole_mass_within_layers_mₑ": 3.3, "hole_density_of_states_mass_mₑ": 5.6, "effective_density_of_valence_states_at_300_K_per_cm3": 3.4e+20, "valence_top_at": "near k = (0.5, 0.36, 0)", "distance_to_the_next_valence_band_eV": 0.0}, "structure": {"cell": {"a": 11.535, "b": 4.436, "c": 14.106, "beta": 89.76}, "sites": [["Pb", "4e", 0.1066, 0.0257, 0.3588], ["C", "4e", 0.1123, 0.1556, 0.1237], ["C", "4e", 0.2223, 0.5241, 0.6326], ["C", "4e", 0.2716, 0.0666, 0.9603], ["C", "4e", 0.2986, 0.5583, 0.5565], ["C", "4e", 0.3398, 0.6975, 0.2312], ["C", "4e", 0.4002, 0.7204, 0.571], ["C", "4e", 0.4213, 0.6563, 0.1595], ["O", "4e", 0.0349, 0.1086, 0.1869], ["O", "4e", 0.1015, 0.1579, 0.5582], ["O", "4e", 0.1923, 0.5665, 0.4136], ["O", "4e", 0.3254, 0.21, 0.4303], ["N", "4e", 0.2426, 0.6451, 0.718], ["H", "4e", 0.3518, 0.6008, 0.301], ["H", "4e", 0.462, 0.7479, 0.014], ["H", "4e", 0.5002, 0.5316, 0.1727]], "relaxed_in": "r²SCAN+rVV10", "starting_structure": "a measured one from the Crystallography Open Database"}, "ground_state": {"method": "r²SCAN+rVV10", "program": "dft", "energy_above_hull_meV_per_atom": 205, "magnetic_order": "none"}, "notes_on_the_results": {"on_the_method": {"known_error": "We have no test on bands as narrow as its electrons' and holes', whose masses depend strongly on the functional, and whose real carriers often hop as small polarons."}}, "run_times": {"this_property": ["r²SCAN+rVV10 single point with band energies, 5 runs (64 atoms, 12 k-points): from 19 s (bands at 28 k-points) to 3.5 min (bands at 320 k-points) on 16 vCPUs, summing to 9.5 min.", "BoltzTraP2, band interpolation and Boltzmann transport (64 atoms, 12 bands, 461 irreducible k-points): 4 s on 4 vCPUs (Intel Xeon).", "Together these used 2.5 vCPU-hours."]}}